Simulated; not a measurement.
{"formula": "Ti2TaCo3", "space_group": "Imma", "property": "magnetocrystalline anisotropy and orbital moments", "method": {"name": "r²SCAN with spin–orbit coupling, in the projected form, by second variation, summed by tetrahedra, without the spins' canting", "program": "dft", "known_error": "On 20 ferromagnetic metals in our tests, given their measured structures and orders, it had the measured easy direction for 16 and the anisotropy constant within a factor of two for 10, but another order can reverse its sign. r²SCAN has no unique form for spins that can tilt. On 60 random magnets with small cells, in the DFT code but with smearing, older PAW data and coarser k-meshes, the spin–orbit part in its multicollinear form, which we trust less, differed from the projected form's by a median of 21%, and had the other sign for 6."}, "notes": ["With so heavy an element, second variation can be a third off a self-consistent result.", "The anisotropy is for 0 K, and includes the dipolar energy. We haven't tested the orbital moments against measurements.", "An element's sites are numbered as they come in the structure.", "The remaining notes are on the crystal's structure and ground state.", "r²SCAN puts the magnetic metals Cr, Fe and Co too low in energy beside many of their compounds, so one that has been made can seem unstable, most of all where that element is among its competing phases.", "r²SCAN can give a metal moments that are too large, or that the real one lacks, and can choose the wrong order."], "caution": "Some of these results are doubtful; see the notes after them.", "structure": {"cell": {"a": 4.259, "b": 6.046, "c": 12.79}, "sites": [["Ti", "4e", 0, 0.25, 0.1661], ["Ti", "4e", 0, 0.25, 0.5009], ["Ta", "4e", 0, 0.25, 0.832], ["Co", "4a", 0, 0, 0], ["Co", "8h", 0, 0.0076, 0.3353]], "relaxed_in": "r²SCAN", "starting_structure": "a calculated one from the Alexandria database"}, "values": {"anisotropy_constant_MJ_per_m3": 0.34, "anisotropy_energy_meV_per_magnetic_atom": 0.059, "easy_axis": "a", "hard_axis": "b", "direction_is_clear_of_the_k_point_error": false, "spin_magnetisation_T": 0.52, "orbital_moments_μB": {"spins along a": {"Ti1": -0.017, "Ti2": -0.009, "Ta": -0.066, "Co1": 0.063, "Co2": 0.055}, "spins along c": {"Ti1": -0.022, "Ti2": -0.009, "Ta": -0.066, "Co1": 0.044, "Co2": 0.065}}}, "ground_state": {"method": "r²SCAN", "program": "dft", "energy_above_hull_meV_per_atom": 11, "magnetic_order": "ferromagnetic"}, "notes_on_the_results": {"notes": ["Spin–orbit coupling is added to the collinear state by second variation. In r²SCAN the spin moments within atomic spheres are Ti1 −0.17, Ti2 −0.22, Ta 0.12, Co1 1.48, Co2 1.50 μB.", "The easiest direction comes out as a. Spins along c cost 0.059 meV per magnetic atom more, and along b, the hardest, 0.274. The barrier between the first two is K = 0.343 MJ/m³, to within about 0.240 from the k-points and how they are summed. K is too near its error, so which direction is easier isn't settled.", "In meV per magnetic atom, the energy along c less that along a is made of −0.024 from spin–orbit coupling in second variation with smearing, +0.082 from removing the smearing and +0.000 from the dipolar fields between the atoms (without a sample's shape). Half the change in each element's spin–orbit energy is Ti +0.014, Ta −0.032, Co +0.001. That splits what two elements cause together equally between them, and would add up to the first part if second order were exact. The shares leave out what removing the smearing adds, so they are at best a rough guide to which element causes the anisotropy.", "Orbital moments are means over a site's atoms, projected on orthogonalised (Löwdin) atomic orbitals, in second variation, and positive where parallel to the atom's spin.", "The anisotropy field 2|K|/M would be 1.65 T and the hardness 1.26, but no field, magnetic hardness or energy product is given as a value, since K's sign isn't settled.", "The dipolar part is summed over the spin density of the run without spin–orbit coupling. It leaves out each atom's field on itself, taking an atom to be all the points that lie nearest to it.", "In its projected form, r²SCAN sees the spin density only along the direction that is being tested, so a tilt of the spins away from that direction has no exchange field. Symmetry lets the spins cant when they lie along some of these directions. The projected form leaves out the energy of that canting, which can exceed the whole anisotropy, and reverse its sign.", "The finest k-mesh has 6,561 points. The directions' energies are summed on it by tetrahedra, which have no smearing but converge more slowly with the k-mesh. The density, the spin and orbital moments and the elements' shares have a Gaussian smearing of 0.1 eV. The PAW data and the cutoff, of 561 eV, are the defaults of the DFT code."]}, "run_times": {"this_property": ["r²SCAN single point (12 atoms, 243 k-points, spin-polarised): 47 s on 8 vCPUs (Intel Xeon).", "NumPy and SciPy, dipolar sum over the spin density: 8 s on 8 vCPUs (Intel Xeon).", "r²SCAN single point with force-theorem magnetic anisotropy, continued from the converged state, 2 runs (12 atoms, 243 k-points, spin-polarised): 8.3 min (1,944-point k-mesh for the non-self-consistent bands) and 19 min (6,561-point k-mesh for the non-self-consistent bands) on 8 vCPUs (Intel Xeon).", "Together these used 3.8 vCPU-hours."]}}